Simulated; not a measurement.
{"material": "amorphous TiO₂ on GaP", "family": "amorphous insulators on silicon, germanium and other cubic channels", "design": {"channel": "GaP", "host": "Ti", "guest": null, "share": 0.3, "nitrogen": 0}, "what": "one periodic stack of amorphous TiO₂ and GaP(001), with two interfaces", "formula": "Ga48Ti40O92P40", "method": "A stack is periodic, with two abrupt interfaces on GaP(001), and has no native oxide, interlayer, hydrogen or fixed charge. Both of the channel's faces end in Ga. The insulator has just enough extra anions to take the electrons of the faces' cut bonds. The insulator was melted and quenched between the faces by the learned potential PET-MAD, with every mass set to 25 u, under restraints that keep the channel whole, its back bonds free of anions, the anions apart and the film unpolarised. Then r²SCAN relaxed it for up to about eight steps at one k-point, with the channel's inner planes held, and lined up the two sides by the potentials at their atoms. The insulator's edges are medians over 6 cells of the glass alone, which PET-MAD quenched and r²SCAN relaxed. They are from PBE0 with 1/ε∞ of exact exchange, in one snapshot of PET-MAD's zero-point and 300 K vibrations. The channel's edges are HSE06's at r²SCAN's lattice, with the valence edge raised as spin–orbit coupling raises r²SCAN's. The code is our DFT code, but for the channel's lattice and spin–orbit shift and the glass's ε∞, which are VASP's.", "check_against_measurements": {"summary": "This method failed its check, against internal photoemission from one group on 12 channels and photoemission from seven groups on silicon. Between channels, a change in the insulator's conduction edge over the channel's valence edge was 0.68 eV off (root mean square), where 0.5 was allowed and predicting no change gives 0.70. A change of insulator was 0.69 eV off for electrons, against 0.64, and 0.87 for holes, against 0.92. Without silica, both were about twice as far off as predicting no change. Against internal photoemission, the conduction edges of insulators other than silica lay 0.5 eV too low on silicon, on average, and 0.5 eV too high on germanium. Barriers for holes were 0.7 eV too high on average, and Al₂O₃'s and HfO₂'s on silicon 0.9 to 2.3 eV too high. Nine of the alloy channels weren't compared, SiGe among them. The channel's gap, which the barrier for electrons subtracts, is unchecked, as are the density, the permittivity and the bonds.", "properties": {}}, "caveats": ["The potential feels no long-range field, and it sets where the ions near the interface end up, and so the interface's dipole. Melting eight pairs again in r²SCAN moved their mean barriers by up to 0.7 eV, and the standard errors leave that out.", "A stack has a gap if r²SCAN gives it over 0.3 eV at its one k-point. The others are averaged in, and the mean is unsound if they are the majority.", "By our own rule, a cell is partly crystallised if its cations' strongest Bragg peak is over half a perfect crystal's. Glassy ones have 0.15 to 0.4 of it, and some lie between.", "The hybrid's gaps of these glasses can miss those of real films by about 2 eV either way. Silica's is 9.9 eV against a measured 8.9 (Afanas'ev and Stesmans, 2000)."], "this_stack": {"electron_barrier_ev": 0.318, "hole_barrier_ev": 2.106, "r2scan_gap_at_one_k_point_ev": 1.798}, "mean_of_all_stacks": {"electron_barrier_ev": -0.018, "hole_barrier_ev": 2.441, "percent_with_a_gap": 100.0}, "partly_crystallised": false, "strongest_bragg_peak_of_the_cations": 0.229, "mean_atom_of_the_channel_faces": {"bonds_to_insulator_anions": 1.938, "bonds_to_insulator_cations": 0.125, "bonds_along_the_face": 0.0, "share_with_under_four_bonds": 0.125}, "largest_force_left_ev_angstrom": 0.102, "quench_ps": 14.1, "structure_from_learned_potential": {"lattice_angstrom": [[10.9, 0.0, 0.0], [0.0, 10.9, 0.0], [0.0, 0.0, 31.14]], "sites_fractional": [["Ga", 0.0118, 0.03, 0.4484], ["Ga", 0.2453, 0.2228, 0.4261], ["Ga", 0.0266, 0.5258, 0.4272], ["Ga", 0.2952, 0.8033, 0.4289], ["Ga", 0.4955, 0.0173, 0.439], ["Ga", 0.7062, 0.2362, 0.4418], ["Ga", 0.5316, 0.517, 0.4409], ["Ga", 0.7332, 0.7389, 0.4389], ["P", 0.1312, 0.3751, 0.3913], ["P", 0.38, 0.118, 0.3858], ["P", 0.1183, 0.8856, 0.3984], ["P", 0.3804, 0.6271, 0.398], ["P", 0.6218, 0.3764, 0.3926], ["P", 0.8658, 0.1264, 0.4015], ["P", 0.6256, 0.8831, 0.3968], ["P", 0.8716, 0.6274, 0.3927], ["Ga", 0.9921, 0.2471, 0.3521], ["Ga", 0.2437, 0.9948, 0.3482], ["Ga", 0.0017, 0.7539, 0.3511], ["Ga", 0.2568, 0.5068, 0.3499], ["Ga", 0.502, 0.2545, 0.3479], ["Ga", 0.7525, 0.0006, 0.3524], ["Ga", 0.5044, 0.7541, 0.3518], ["Ga", 0.7508, 0.4974, 0.3497], ["P", 0.125, 0.125, 0.3063], ["P", 0.375, 0.375, 0.3063], ["P", 0.125, 0.625, 0.3063], ["P", 0.375, 0.875, 0.3063], ["P", 0.625, 0.125, 0.3063], ["P", 0.875, 0.375, 0.3063], ["P", 0.625, 0.625, 0.3063], ["P", 0.875, 0.875, 0.3063], ["Ga", 0.0, 0.0, 0.2625], ["Ga", 0.25, 0.25, 0.2625], ["Ga", 0.0, 0.5, 0.2625], ["Ga", 0.25, 0.75, 0.2625], ["Ga", 0.5, 0.0, 0.2625], ["Ga", 0.75, 0.25, 0.2625], ["Ga", 0.5, 0.5, 0.2625], ["Ga", 0.75, 0.75, 0.2625], ["P", 0.125, 0.375, 0.2188], ["P", 0.375, 0.125, 0.2188], ["P", 0.125, 0.875, 0.2188], ["P", 0.375, 0.625, 0.2188], ["P", 0.625, 0.375, 0.2188], ["P", 0.875, 0.125, 0.2188], ["P", 0.625, 0.875, 0.2188], ["P", 0.875, 0.625, 0.2188], ["Ga", 0.0, 0.25, 0.175], ["Ga", 0.25, 0.0, 0.175], ["Ga", 0.0, 0.75, 0.175], ["Ga", 0.25, 0.5, 0.175], ["Ga", 0.5, 0.25, 0.175], ["Ga", 0.75, 0.0, 0.175], ["Ga", 0.5, 0.75, 0.175], ["Ga", 0.75, 0.5, 0.175], ["P", 0.125, 0.125, 0.1313], ["P", 0.375, 0.375, 0.1313], ["P", 0.125, 0.625, 0.1313], ["P", 0.375, 0.875, 0.1313], ["P", 0.625, 0.125, 0.1313], ["P", 0.875, 0.375, 0.1313], ["P", 0.625, 0.625, 0.1313], ["P", 0.875, 0.875, 0.1313], ["Ga", 0.9996, 0.9968, 0.087], ["Ga", 0.2506, 0.2527, 0.0891], ["Ga", 0.9991, 0.4996, 0.0869], ["Ga", 0.2532, 0.7481, 0.0864], ["Ga", 0.4982, 0.0023, 0.087], ["Ga", 0.7595, 0.24, 0.0877], ["Ga", 0.5037, 0.5008, 0.0846], ["Ga", 0.7436, 0.7517, 0.0847], ["P", 0.1255, 0.3684, 0.045], ["P", 0.374, 0.1361, 0.0445], ["P", 0.127, 0.8765, 0.0431], ["P", 0.3789, 0.6301, 0.0389], ["P", 0.6402, 0.3654, 0.0436], ["P", 0.8719, 0.1088, 0.0407], ["P", 0.6168, 0.8802, 0.0423], ["P", 0.8743, 0.6234, 0.0411], ["Ga", 0.0128, 0.2268, 0.0021], ["Ga", 0.2459, 0.0144, 0.0014], ["Ga", 0.0191, 0.7338, 0.0007], ["Ga", 0.237, 0.5063, 0.0025], ["Ga", 0.5285, 0.2261, 0.0016], ["Ga", 0.7374, 0.9929, 0.9889], ["Ga", 0.4629, 0.7996, 0.995], ["Ga", 0.7879, 0.4636, 0.9997], ["O", 0.0627, 0.456, 0.7025], ["Ti", 0.2539, 0.6444, 0.7973], ["O", 0.6419, 0.7239, 0.7212], ["O", 0.6337, 0.9516, 0.9023], ["O", 0.4764, 0.4417, 0.8835], ["O", 0.319, 0.3133, 0.5511], ["O", 0.7794, 0.7818, 0.5635], ["Ti", 0.4537, 0.2129, 0.693], ["O", 0.6074, 0.3018, 0.5532], ["O", 0.2308, 0.3014, 0.877], ["O", 0.9883, 0.985, 0.5039], ["O", 0.9705, 0.9095, 0.819], ["O", 0.1584, 0.5207, 0.8206], ["O", 0.7959, 0.7396, 0.8781], ["O", 0.8236, 0.0619, 0.9419], ["O", 0.7809, 0.8175, 0.791], ["Ti", 0.9258, 0.3661, 0.9143], ["Ti", 0.0699, 0.5411, 0.5259], ["O", 0.9145, 0.3559, 0.9754], ["Ti", 0.6731, 0.7948, 0.917], ["O", 0.6362, 0.6257, 0.4624], ["Ti", 0.309, 0.1768, 0.5994], ["Ti", 0.9828, 0.1079, 0.5759], ["O", 0.3403, 0.162, 0.9272], ["O", 0.3985, 0.5641, 0.8102], ["O", 0.5137, 0.3266, 0.9528], ["O", 0.835, 0.8134, 0.4768], ["Ti", 0.9505, 0.5712, 0.6836], ["O", 0.2862, 0.4261, 0.9533], ["Ti", 0.577, 0.1571, 0.609], ["O", 0.6563, 0.7974, 0.6341], ["O", 0.6285, 0.5192, 0.6541], ["O", 0.2939, 0.6227, 0.7396], ["O", 0.3636, 0.0888, 0.7176], ["Ti", 0.231, 0.0169, 0.6936], ["Ti", 0.188, 0.243, 0.5134], ["O", 0.7109, 0.5107, 0.5706], ["O", 0.7728, 0.3348, 0.4842], ["Ti", 0.9297, 0.0899, 0.6837], ["O", 0.0429, 0.4945, 0.9053], ["O", 0.686, 0.4672, 0.8603], ["O", 0.1036, 0.3773, 0.5061], ["Ti", 0.9095, 0.8448, 0.5263], ["O", 0.5357, 0.7088, 0.8622], ["O", 0.9182, 0.9528, 0.5804], ["O", 0.1537, 0.0157, 0.8751], ["Ti", 0.5423, 0.5619, 0.8368], ["O", 0.9882, 0.142, 0.6324], ["O", 0.3978, 0.9398, 0.8867], ["Ti", 0.184, 0.3544, 0.6829], ["O", 0.0939, 0.2772, 0.8019], ["O", 0.001, 0.7692, 0.9435], ["O", 0.2631, 0.697, 0.9118], ["O", 0.4886, 0.4108, 0.4851], ["Ti", 0.764, 0.6751, 0.7558], ["O", 0.4407, 0.1197, 0.5688], ["Ti", 0.2785, 0.6705, 0.6863], ["O", 0.1227, 0.1888, 0.7103], ["O", 0.8069, 0.5203, 0.7159], ["Ti", 0.5901, 0.4372, 0.6022], ["O", 0.2878, 0.786, 0.8322], ["Ti", 0.848, 0.6288, 0.5772], ["Ti", 0.0801, 0.148, 0.7672], ["Ti", 0.1407, 0.8964, 0.8288], ["O", 0.5618, 0.1654, 0.8894], ["O", 0.2594, 0.0598, 0.6384], ["O", 0.7658, 0.3248, 0.7847], ["Ti", 0.4693, 0.2769, 0.5141], ["O", 0.4447, 0.502, 0.5877], ["O", 0.1248, 0.6109, 0.9797], ["Ti", 0.1714, 0.1466, 0.9086], ["O", 0.0995, 0.683, 0.68], ["O", 0.0487, 0.9681, 0.7034], ["O", 0.5466, 0.0947, 0.6594], ["O", 0.4266, 0.7068, 0.6623], ["Ti", 0.6338, 0.3889, 0.9134], ["O", 0.8983, 0.6522, 0.6295], ["Ti", 0.7865, 0.356, 0.5396], ["O", 0.197, 0.3136, 0.6241], ["Ti", 0.0981, 0.66, 0.9177], ["O", 0.0232, 0.2411, 0.9044], ["O", 0.2621, 0.5176, 0.6541], ["O", 0.1299, 0.1209, 0.9699], ["O", 0.687, 0.0555, 0.7662], ["O", 0.6595, 0.5691, 0.7903], ["O", 0.1225, 0.1552, 0.4608], ["Ti", 0.7324, 0.1053, 0.8978], ["O", 0.5876, 0.0874, 0.9723], ["Ti", 0.5875, 0.6868, 0.6683], ["O", 0.1678, 0.018, 0.7866], ["O", 0.3307, 0.2281, 0.4782], ["Ti", 0.7963, 0.4601, 0.8163], ["O", 0.5122, 0.7519, 0.9397], ["O", 0.1243, 0.7677, 0.7747], ["O", 0.6729, 0.2999, 0.6298], ["Ti", 0.0667, 0.8025, 0.7212], ["O", 0.9871, 0.699, 0.5425], ["O", 0.5719, 0.1521, 0.4686], ["Ti", 0.1021, 0.3879, 0.8466], ["O", 0.3847, 0.9051, 0.4605], ["O", 0.0602, 0.7393, 0.8615], ["O", 0.5913, 0.2746, 0.7206], ["Ti", 0.481, 0.0513, 0.9203], ["Ti", 0.3677, 0.3439, 0.9158], ["O", 0.7997, 0.0676, 0.846], ["O", 0.1911, 0.5446, 0.5651], ["Ti", 0.9051, 0.7481, 0.8364], ["Ti", 0.2876, 0.4541, 0.6003], ["O", 0.7658, 0.2825, 0.9058], ["O", 0.2441, 0.849, 0.6992], ["O", 0.8252, 0.9819, 0.6634], ["O", 0.3655, 0.927, 0.9727], ["O", 0.8245, 0.2326, 0.698], ["Ti", 0.7591, 0.3901, 0.6756], ["O", 0.8786, 0.2223, 0.5547], ["O", 0.9156, 0.0998, 0.7597], ["O", 0.7212, 0.4941, 0.9457], ["O", 0.9121, 0.7227, 0.7213], ["O", 0.6819, 0.0345, 0.5887], ["Ti", 0.8176, 0.9896, 0.7964], ["Ti", 0.7256, 0.2064, 0.7473], ["O", 0.9232, 0.3956, 0.8494], ["O", 0.4305, 0.2721, 0.6304], ["O", 0.9154, 0.4823, 0.5442], ["O", 0.8842, 0.4323, 0.6465], ["O", 0.1493, 0.1406, 0.5593], ["O", 0.7485, 0.8301, 0.9647], ["Ti", 0.3915, 0.777, 0.8887], ["Ti", 0.7626, 0.9112, 0.612], ["O", 0.097, 0.6021, 0.4714], ["O", 0.3302, 0.3291, 0.7062], ["O", 0.8866, 0.6053, 0.8022]]}, "structure_after_r2scan": {"lattice_angstrom": [[10.9, 0.0, 0.0], [0.0, 10.9, 0.0], [0.0, 0.0, 31.14]], "sites_fractional": [["Ga", 0.0106, 0.0259, 0.4512], ["Ga", 0.2418, 0.2214, 0.426], ["Ga", 0.025, 0.5242, 0.4274], ["Ga", 0.2953, 0.8024, 0.4308], ["Ga", 0.4939, 0.0154, 0.439], ["Ga", 0.7068, 0.2354, 0.4409], ["Ga", 0.5345, 0.5213, 0.4408], ["Ga", 0.7348, 0.7385, 0.439], ["P", 0.1297, 0.3743, 0.3915], ["P", 0.3795, 0.1181, 0.386], ["P", 0.1183, 0.8845, 0.3998], ["P", 0.3803, 0.6279, 0.3987], ["P", 0.6215, 0.3774, 0.3927], ["P", 0.8659, 0.124, 0.4025], ["P", 0.6255, 0.8824, 0.3973], ["P", 0.8713, 0.627, 0.3929], ["Ga", 0.9916, 0.2462, 0.352], ["Ga", 0.2434, 0.9941, 0.3486], ["Ga", 0.0022, 0.7538, 0.3512], ["Ga", 0.2565, 0.5063, 0.3501], ["Ga", 0.5018, 0.2544, 0.3479], ["Ga", 0.7519, 0.0001, 0.3523], ["Ga", 0.5034, 0.7539, 0.3518], ["Ga", 0.751, 0.4974, 0.3493], ["P", 0.125, 0.125, 0.3063], ["P", 0.375, 0.375, 0.3063], ["P", 0.125, 0.625, 0.3063], ["P", 0.375, 0.875, 0.3063], ["P", 0.625, 0.125, 0.3063], ["P", 0.875, 0.375, 0.3063], ["P", 0.625, 0.625, 0.3063], ["P", 0.875, 0.875, 0.3063], ["Ga", 0.0, 0.0, 0.2625], ["Ga", 0.25, 0.25, 0.2625], ["Ga", 0.0, 0.5, 0.2625], ["Ga", 0.25, 0.75, 0.2625], ["Ga", 0.5, 0.0, 0.2625], ["Ga", 0.75, 0.25, 0.2625], ["Ga", 0.5, 0.5, 0.2625], ["Ga", 0.75, 0.75, 0.2625], ["P", 0.125, 0.375, 0.2188], ["P", 0.375, 0.125, 0.2188], ["P", 0.125, 0.875, 0.2188], ["P", 0.375, 0.625, 0.2188], ["P", 0.625, 0.375, 0.2188], ["P", 0.875, 0.125, 0.2188], ["P", 0.625, 0.875, 0.2188], ["P", 0.875, 0.625, 0.2188], ["Ga", 0.0, 0.25, 0.175], ["Ga", 0.25, 0.0, 0.175], ["Ga", 0.0, 0.75, 0.175], ["Ga", 0.25, 0.5, 0.175], ["Ga", 0.5, 0.25, 0.175], ["Ga", 0.75, 0.0, 0.175], ["Ga", 0.5, 0.75, 0.175], ["Ga", 0.75, 0.5, 0.175], ["P", 0.125, 0.125, 0.1313], ["P", 0.375, 0.375, 0.1313], ["P", 0.125, 0.625, 0.1313], ["P", 0.375, 0.875, 0.1313], ["P", 0.625, 0.125, 0.1313], ["P", 0.875, 0.375, 0.1313], ["P", 0.625, 0.625, 0.1313], ["P", 0.875, 0.875, 0.1313], ["Ga", 0.9992, 0.9972, 0.0869], ["Ga", 0.25, 0.2528, 0.0893], ["Ga", 0.9986, 0.4999, 0.0868], ["Ga", 0.2526, 0.7481, 0.0861], ["Ga", 0.4977, 0.0018, 0.0871], ["Ga", 0.7585, 0.2411, 0.0876], ["Ga", 0.5032, 0.5009, 0.0847], ["Ga", 0.7436, 0.7512, 0.085], ["P", 0.1246, 0.3682, 0.0452], ["P", 0.3731, 0.1353, 0.0451], ["P", 0.126, 0.8758, 0.0428], ["P", 0.3782, 0.6291, 0.0387], ["P", 0.638, 0.3661, 0.0437], ["P", 0.8701, 0.1086, 0.0409], ["P", 0.6149, 0.8774, 0.0425], ["P", 0.8737, 0.6232, 0.0412], ["Ga", 0.0114, 0.2273, 0.0026], ["Ga", 0.2456, 0.0146, 0.0017], ["Ga", 0.0186, 0.7325, 0.0003], ["Ga", 0.2364, 0.5045, 0.0022], ["Ga", 0.5271, 0.2242, 0.0021], ["Ga", 0.7338, 0.9895, 0.9901], ["Ga", 0.4615, 0.7965, 0.9946], ["Ga", 0.7859, 0.4639, 1.0], ["O", 0.058, 0.4445, 0.7039], ["Ti", 0.2431, 0.6389, 0.797], ["O", 0.6378, 0.7086, 0.7196], ["O", 0.6297, 0.9461, 0.9042], ["O", 0.472, 0.4371, 0.8835], ["O", 0.3192, 0.3022, 0.552], ["O", 0.7735, 0.7706, 0.5611], ["Ti", 0.4472, 0.1966, 0.6925], ["O", 0.6013, 0.2895, 0.554], ["O", 0.2244, 0.2962, 0.8779], ["O", 0.9843, 0.9895, 0.5087], ["O", 0.9626, 0.9016, 0.822], ["O", 0.1509, 0.5125, 0.8203], ["O", 0.7945, 0.7329, 0.8783], ["O", 0.8174, 0.0586, 0.943], ["O", 0.7778, 0.8066, 0.7899], ["Ti", 0.9211, 0.3615, 0.9146], ["Ti", 0.0673, 0.534, 0.526], ["O", 0.9111, 0.3564, 0.976], ["Ti", 0.671, 0.7884, 0.9181], ["O", 0.6386, 0.6274, 0.4645], ["Ti", 0.303, 0.1638, 0.5985], ["Ti", 0.979, 0.0913, 0.5698], ["O", 0.3358, 0.1561, 0.9277], ["O", 0.3893, 0.5659, 0.8121], ["O", 0.5111, 0.3238, 0.9531], ["O", 0.8394, 0.8174, 0.4755], ["Ti", 0.9463, 0.5565, 0.6831], ["O", 0.2845, 0.4202, 0.9536], ["Ti", 0.5697, 0.1418, 0.6089], ["O", 0.6524, 0.7794, 0.6323], ["O", 0.6251, 0.5033, 0.6543], ["O", 0.2827, 0.6114, 0.7396], ["O", 0.3545, 0.0754, 0.7183], ["Ti", 0.2223, 0.0069, 0.6933], ["Ti", 0.1888, 0.2388, 0.5138], ["O", 0.7072, 0.4968, 0.5713], ["O", 0.7695, 0.3315, 0.4847], ["Ti", 0.9249, 0.0783, 0.6793], ["O", 0.0398, 0.488, 0.9054], ["O", 0.6827, 0.463, 0.8605], ["O", 0.0986, 0.3694, 0.5074], ["Ti", 0.9061, 0.8364, 0.5271], ["O", 0.5358, 0.701, 0.8621], ["O", 0.913, 0.9372, 0.5811], ["O", 0.1497, 0.0092, 0.8759], ["Ti", 0.5374, 0.5551, 0.8361], ["O", 0.9844, 0.1227, 0.6283], ["O", 0.3941, 0.9317, 0.8875], ["Ti", 0.1794, 0.3432, 0.6827], ["O", 0.0872, 0.266, 0.8026], ["O", 0.0022, 0.767, 0.9429], ["O", 0.2625, 0.6919, 0.9122], ["O", 0.4931, 0.4131, 0.4853], ["Ti", 0.7611, 0.6648, 0.7546], ["O", 0.4336, 0.0986, 0.5715], ["Ti", 0.2707, 0.6587, 0.6859], ["O", 0.1136, 0.1763, 0.7094], ["O", 0.8031, 0.5036, 0.7157], ["Ti", 0.5842, 0.4208, 0.6023], ["O", 0.2797, 0.7829, 0.8319], ["Ti", 0.8409, 0.6173, 0.5762], ["Ti", 0.0705, 0.1394, 0.7667], ["Ti", 0.1333, 0.8925, 0.8304], ["O", 0.5552, 0.158, 0.8911], ["O", 0.2509, 0.0497, 0.6389], ["O", 0.7573, 0.3116, 0.785], ["Ti", 0.474, 0.2737, 0.5098], ["O", 0.44, 0.4915, 0.5905], ["O", 0.1226, 0.608, 0.9799], ["Ti", 0.1677, 0.1427, 0.9092], ["O", 0.092, 0.671, 0.679], ["O", 0.0392, 0.9576, 0.7033], ["O", 0.5409, 0.0792, 0.6598], ["O", 0.4213, 0.6928, 0.6634], ["Ti", 0.6297, 0.3904, 0.9143], ["O", 0.8895, 0.6386, 0.6287], ["Ti", 0.7836, 0.3475, 0.54], ["O", 0.193, 0.3024, 0.6244], ["Ti", 0.0966, 0.6545, 0.9174], ["O", 0.0177, 0.2353, 0.9063], ["O", 0.2552, 0.5046, 0.6546], ["O", 0.1283, 0.1208, 0.9708], ["O", 0.6779, 0.0448, 0.7683], ["O", 0.6539, 0.5594, 0.79], ["O", 0.1253, 0.1482, 0.462], ["Ti", 0.7252, 0.1014, 0.8989], ["O", 0.5838, 0.0836, 0.9738], ["Ti", 0.5826, 0.6705, 0.6669], ["O", 0.1571, 0.0104, 0.7867], ["O", 0.33, 0.2332, 0.4773], ["Ti", 0.7893, 0.4501, 0.8157], ["O", 0.5107, 0.7474, 0.9398], ["O", 0.1135, 0.7601, 0.7746], ["O", 0.6679, 0.285, 0.6303], ["Ti", 0.0601, 0.7919, 0.7203], ["O", 0.9834, 0.691, 0.5424], ["O", 0.5693, 0.1546, 0.4689], ["Ti", 0.0954, 0.3797, 0.8465], ["O", 0.3835, 0.9066, 0.4618], ["O", 0.0578, 0.7293, 0.8611], ["O", 0.5835, 0.258, 0.7208], ["Ti", 0.4763, 0.0419, 0.922], ["Ti", 0.3646, 0.3377, 0.9157], ["O", 0.7928, 0.0608, 0.8474], ["O", 0.1868, 0.5377, 0.5662], ["Ti", 0.9015, 0.7377, 0.8362], ["Ti", 0.2819, 0.4425, 0.6001], ["O", 0.7586, 0.2804, 0.9085], ["O", 0.2346, 0.8369, 0.6992], ["O", 0.8179, 0.9674, 0.662], ["O", 0.3679, 0.9286, 0.9737], ["O", 0.8203, 0.2164, 0.6977], ["Ti", 0.7571, 0.3754, 0.675], ["O", 0.874, 0.2115, 0.554], ["O", 0.907, 0.0893, 0.7627], ["O", 0.715, 0.4966, 0.9467], ["O", 0.9065, 0.7075, 0.7206], ["O", 0.6745, 0.0202, 0.5877], ["Ti", 0.8101, 0.9805, 0.798], ["Ti", 0.7194, 0.1924, 0.7474], ["O", 0.917, 0.387, 0.8498], ["O", 0.4268, 0.2581, 0.6307], ["O", 0.9126, 0.4734, 0.5449], ["O", 0.8842, 0.4162, 0.6466], ["O", 0.1481, 0.1321, 0.5587], ["O", 0.7478, 0.8248, 0.9653], ["Ti", 0.3872, 0.7697, 0.8857], ["Ti", 0.7563, 0.8974, 0.6106], ["O", 0.097, 0.5956, 0.4723], ["O", 0.3236, 0.3149, 0.7063], ["O", 0.8809, 0.5939, 0.8017]]}, "definitions": "The barrier for holes is the channel's valence edge less the insulator's, and that for electrons is the insulator's conduction edge less the channel's. By our own rule, the glass's valence edge passes over one filled level for every 20 anions, which in oxides usually puts it 0.2 to 0.7 eV under the highest, and with nitrogen can put it further. Its conduction edge passes over up to as many empty levels that are spread over fewer than ten atoms.", "run_times": ["r²SCAN and HSE06 on the channel's crystal in our DFT code (8 atoms): 15 s on 16 vCPUs (AMD EPYC).", "melt, quench and vibrations of the glass with PET-MAD, 6 runs (105 atoms): 1,273 to 3,228 s each on 4 vCPUs (AMD EPYC, Intel Xeon).", "r²SCAN relaxation of the glass in our DFT code, 6 runs (105 atoms): 143 to 1,404 s each on 16 vCPUs (AMD EPYC, Intel Xeon).", "levels of the glass in our DFT code, once with HSE06 and twice with dielectric-dependent PBE0, 6 runs (105 atoms): 282 to 732 s each on 16 vCPUs (AMD EPYC).", "melt and quench of the insulator on the channel with PET-MAD, 10 runs (220 atoms): 542 to 1,362 s each on 16 vCPUs (Intel Xeon).", "r²SCAN relaxation of the stack in our DFT code, 10 runs (220 atoms): 165 to 493 s each on 16 vCPUs (AMD EPYC, Intel Xeon)."]}